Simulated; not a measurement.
{"series": "Responses to fields and strains: ZrO2 with 2 X on cation sites and 1 anion vacancy, in a cell of 32 formula units, as a (111) film at -2% strain", "what_changes": "the element X", "about": "These values are gathered from the members' own records, and the series may have further members that aren't given here. A pair of members is compared in the methods that have both. The methods disagree on it if two put it in opposite orders, each by more than any stated margin, and it's otherwise too close to tell if one is within that margin. Signs are counted likewise. A percentage is null where the mean size is within the margin. Agreement between methods doesn't show that they're right.", "quantities": [{"quantity": "the polar phase's static permittivity normal to the film", "methods_and_checks": ["DFT, for one domain at 0 K, from structures that the learned potential PET-MAD proposed. Each functional has its own relaxations. Against measurements, the static permittivity of stress-free cells in r²SCAN+rVV10 had errors of −31 to +145% (8 values) in HfO2 and its alloys and −11 to +27% (6 values) in ZrO2 and its alloys."], "members": [{"member": "Al", "note": "No value in r²SCAN+rVV10. It relaxed to a structure nearer to the tetragonal phase."}, {"member": "Y", "r²SCAN+rVV10": 24.9, "r²SCAN": 25.7, "PBEsol": 26.2, "LDA": 24.8}, {"member": "La", "r²SCAN+rVV10": 28.5, "r²SCAN": 28.7, "PBEsol": 29.8, "LDA": 29.4}, {"member": "Gd", "note": "In every method the polar cell lies 37 to 38% of the way from the pure phase to the tetragonal phase, so its piezoelectric constants can be far from an undistorted one's.", "r²SCAN+rVV10": 30.3, "r²SCAN": 30.6, "PBEsol": 31.9}, {"member": "Ga", "note": "No value in r²SCAN+rVV10. It relaxed to a structure nearer to the tetragonal phase."}, {"member": "Sc", "r²SCAN+rVV10": 24.3, "r²SCAN": 25.0, "PBEsol": 25.6, "LDA": 24.1}, {"member": "In", "r²SCAN+rVV10": 25.0, "r²SCAN": 25.8, "PBEsol": 26.4, "LDA": 24.8}, {"member": "Nd", "r²SCAN+rVV10": 28.4, "r²SCAN": 29.0, "PBEsol": 30.5, "LDA": 42.2}, {"member": "Er", "r²SCAN+rVV10": 24.8, "r²SCAN": 25.5, "PBEsol": 26.1, "LDA": 24.6}, {"member": "Lu", "r²SCAN+rVV10": 24.4, "r²SCAN": 25.1, "PBEsol": 25.7, "LDA": 24.2}], "agreement": {"margin": 0.3, "all methods": {"on_each_member's_sign": {"agree": 8, "disagree": 0}, "on_each_pair's_order": {"agree": 23, "disagree": 0, "too_close_to_tell": 5}}, "r²SCAN against r²SCAN+rVV10": {"on_each_member's_sign": {"agree": 8, "disagree": 0}, "on_each_pair's_order": {"agree": 23, "disagree": 0, "too_close_to_tell": 5}, "mean_difference": 0.6, "mean_absolute_difference_as_percent_of_the_mean_size": 2.3, "mean_absolute_difference_in_changes_between_members_as_percent_of_their_mean_size": 9.5}, "PBEsol against r²SCAN+rVV10": {"on_each_member's_sign": {"agree": 8, "disagree": 0}, "on_each_pair's_order": {"agree": 23, "disagree": 0, "too_close_to_tell": 5}, "mean_difference": 1.45, "mean_absolute_difference_as_percent_of_the_mean_size": 5.5, "mean_absolute_difference_in_changes_between_members_as_percent_of_their_mean_size": 10.1}, "LDA against r²SCAN+rVV10": {"on_each_member's_sign": {"agree": 7, "disagree": 0}, "on_each_pair's_order": {"agree": 16, "disagree": 0, "too_close_to_tell": 5}, "mean_difference": 1.97, "mean_absolute_difference_as_percent_of_the_mean_size": 8.7, "mean_absolute_difference_in_changes_between_members_as_percent_of_their_mean_size": 213.0}}}, {"quantity": "the polar phase's e33, in C/m²", "methods_and_checks": ["DFT, for one domain at 0 K, from structures that the learned potential PET-MAD proposed. Each functional has its own relaxations. Signs are for an axis along the polarisation, as counted from the fluorite structure. This quantity wasn't checked against measurements in HfO2 or ZrO2."], "members": [{"member": "Al", "note": "No value in r²SCAN+rVV10. It relaxed to a structure nearer to the tetragonal phase."}, {"member": "Y", "r²SCAN+rVV10": -2.05, "r²SCAN": -1.71, "PBEsol": -1.9, "LDA": -2.36}, {"member": "La", "r²SCAN+rVV10": -2.04, "r²SCAN": -1.55, "PBEsol": -1.73, "LDA": -2.29}, {"member": "Gd", "note": "In every method the polar cell lies 37 to 38% of the way from the pure phase to the tetragonal phase, so its piezoelectric constants can be far from an undistorted one's.", "r²SCAN+rVV10": -0.01, "r²SCAN": 0.19, "PBEsol": 0.17}, {"member": "Ga", "note": "No value in r²SCAN+rVV10. It relaxed to a structure nearer to the tetragonal phase."}, {"member": "Sc", "r²SCAN+rVV10": -1.89, "r²SCAN": -1.61, "PBEsol": -1.79, "LDA": -2.14}, {"member": "In", "r²SCAN+rVV10": -1.9, "r²SCAN": -1.65, "PBEsol": -1.8, "LDA": -2.12}, {"member": "Nd", "r²SCAN+rVV10": -1.89, "r²SCAN": -1.48, "PBEsol": -1.67, "LDA": 0.42}, {"member": "Er", "r²SCAN+rVV10": -2.04, "r²SCAN": -1.7, "PBEsol": -1.88, "LDA": -2.32}, {"member": "Lu", "r²SCAN+rVV10": -1.94, "r²SCAN": -1.63, "PBEsol": -1.8, "LDA": -2.19}], "agreement": {"margin": 0.015, "all methods": {"on_each_member's_sign": {"agree": 6, "disagree": 1, "too_close_to_tell": 1}, "on_each_pair's_order": {"agree": 17, "disagree": 5, "too_close_to_tell": 6}}, "r²SCAN against r²SCAN+rVV10": {"on_each_member's_sign": {"agree": 7, "disagree": 0, "too_close_to_tell": 1}, "on_each_pair's_order": {"agree": 18, "disagree": 4, "too_close_to_tell": 6}, "mean_difference": 0.327, "mean_absolute_difference_as_percent_of_the_mean_size": 19.0, "mean_absolute_difference_in_changes_between_members_as_percent_of_their_mean_size": 19.6}, "PBEsol against r²SCAN+rVV10": {"on_each_member's_sign": {"agree": 7, "disagree": 0, "too_close_to_tell": 1}, "on_each_pair's_order": {"agree": 17, "disagree": 3, "too_close_to_tell": 8}, "mean_difference": 0.17, "mean_absolute_difference_as_percent_of_the_mean_size": 9.9, "mean_absolute_difference_in_changes_between_members_as_percent_of_their_mean_size": 14.2}, "LDA against r²SCAN+rVV10": {"on_each_member's_sign": {"agree": 6, "disagree": 1}, "on_each_pair's_order": {"agree": 15, "disagree": 0, "too_close_to_tell": 6}, "mean_difference": 0.107, "mean_absolute_difference_as_percent_of_the_mean_size": 28.1, "mean_absolute_difference_in_changes_between_members_as_percent_of_their_mean_size": 867.4}}}, {"quantity": "the polar phase's d33 with its plane clamped, in pm/V", "methods_and_checks": ["DFT, for one domain at 0 K, from structures that the learned potential PET-MAD proposed. Each functional has its own relaxations. Signs are for an axis along the polarisation, as counted from the fluorite structure. This quantity wasn't checked against measurements in HfO2 or ZrO2."], "members": [{"member": "Al", "note": "No value in r²SCAN+rVV10. It relaxed to a structure nearer to the tetragonal phase."}, {"member": "Y", "r²SCAN+rVV10": -3.87, "r²SCAN": -4.0, "PBEsol": -3.66, "LDA": -3.46}, {"member": "La", "r²SCAN+rVV10": -8.2, "r²SCAN": -6.74, "PBEsol": -6.22, "LDA": -6.96}, {"member": "Gd", "note": "In every method the polar cell lies 37 to 38% of the way from the pure phase to the tetragonal phase, so its piezoelectric constants can be far from an undistorted one's.", "r²SCAN+rVV10": -0.15, "r²SCAN": -0.12, "PBEsol": 0.58}, {"member": "Ga", "note": "No value in r²SCAN+rVV10. It relaxed to a structure nearer to the tetragonal phase."}, {"member": "Sc", "r²SCAN+rVV10": -3.05, "r²SCAN": -3.15, "PBEsol": -2.94, "LDA": -2.72}, {"member": "In", "r²SCAN+rVV10": -3.72, "r²SCAN": -4.1, "PBEsol": -3.67, "LDA": -3.27}, {"member": "Nd", "r²SCAN+rVV10": -5.37, "r²SCAN": -5.31, "PBEsol": -4.61, "LDA": -3.56}, {"member": "Er", "r²SCAN+rVV10": -3.78, "r²SCAN": -3.89, "PBEsol": -3.57, "LDA": -3.36}, {"member": "Lu", "r²SCAN+rVV10": -3.4, "r²SCAN": -3.52, "PBEsol": -3.25, "LDA": -3.01}], "agreement": {"margin": 0.05, "all methods": {"on_each_member's_sign": {"agree": 7, "disagree": 1}, "on_each_pair's_order": {"agree": 26, "disagree": 2}}, "r²SCAN against r²SCAN+rVV10": {"on_each_member's_sign": {"agree": 8, "disagree": 0}, "on_each_pair's_order": {"agree": 26, "disagree": 2}, "mean_difference": 0.0887, "mean_absolute_difference_as_percent_of_the_mean_size": 7.6, "mean_absolute_difference_in_changes_between_members_as_percent_of_their_mean_size": 20.6}, "PBEsol against r²SCAN+rVV10": {"on_each_member's_sign": {"agree": 7, "disagree": 1}, "on_each_pair's_order": {"agree": 26, "disagree": 1, "too_close_to_tell": 1}, "mean_difference": 0.525, "mean_absolute_difference_as_percent_of_the_mean_size": 13.3, "mean_absolute_difference_in_changes_between_members_as_percent_of_their_mean_size": 26.6}, "LDA against r²SCAN+rVV10": {"on_each_member's_sign": {"agree": 7, "disagree": 0}, "on_each_pair's_order": {"agree": 21, "disagree": 0}, "mean_difference": 0.721, "mean_absolute_difference_as_percent_of_the_mean_size": 16.1, "mean_absolute_difference_in_changes_between_members_as_percent_of_their_mean_size": 31.6}}}, {"quantity": "the tetragonal phase's static permittivity normal to the film, with its fourfold axis at about 55° to the film's normal", "methods_and_checks": ["DFT, for one domain at 0 K, from structures that the learned potential PET-MAD proposed. Each functional has its own relaxations. Against measurements, the static permittivity of stress-free cells in r²SCAN+rVV10 had errors of −31 to +145% (8 values) in HfO2 and its alloys and −11 to +27% (6 values) in ZrO2 and its alloys."], "members": [{"member": "Al", "note": "In r²SCAN the tetragonal cell has distorted with the cell's own period, and only 53% of the Hf and Zr that could have eight bonds keep them. That can halve its permittivity. The other methods are in a less distorted form.", "r²SCAN+rVV10": 64.9, "r²SCAN": 35.3, "PBEsol": 75.0, "LDA": 44.3}, {"member": "Y", "note": "In r²SCAN the tetragonal cell has distorted with the cell's own period, and only 76% of the Hf and Zr that could have eight bonds keep them. That can halve its permittivity. The other methods are in a less distorted form.", "r²SCAN+rVV10": 43.3, "r²SCAN": 50.8, "PBEsol": 44.5, "LDA": 42.2}, {"member": "La", "note": "In r²SCAN the tetragonal cell has distorted with the cell's own period, and only 76% of the Hf and Zr that could have eight bonds keep them. That can halve its permittivity. The other methods are in a less distorted form.", "r²SCAN+rVV10": 158.3, "r²SCAN": 63.5, "PBEsol": 209.6, "LDA": 102.0}, {"member": "Gd", "note": "In r²SCAN the tetragonal cell has distorted with the cell's own period, and only 76% of the Hf and Zr that could have eight bonds keep them. That can halve its permittivity. The other methods are in a less distorted form.", "r²SCAN+rVV10": 41.9, "r²SCAN": 50.7, "PBEsol": 43.6, "LDA": 41.9}, {"member": "Ga", "note": "In r²SCAN the tetragonal cell has distorted with the cell's own period, and only 53% of the Hf and Zr that could have eight bonds keep them. That can halve its permittivity. The other methods are in a less distorted form.", "r²SCAN+rVV10": 59.9, "r²SCAN": 38.5, "PBEsol": 66.1, "LDA": 43.4}, {"member": "Sc", "r²SCAN+rVV10": 65.1, "r²SCAN": 53.2, "PBEsol": 74.7, "LDA": 47.4}, {"member": "In", "note": "In r²SCAN the tetragonal cell has distorted with the cell's own period, and only 76% of the Hf and Zr that could have eight bonds keep them. That can halve its permittivity. The other methods are in a less distorted form. The tetragonal phase's ions don't respond linearly to fields of ±1 MV/cm in r²SCAN+rVV10, so its linear values may hold only for much smaller ones.", "r²SCAN+rVV10": 55.4, "r²SCAN": 42.6, "PBEsol": 54.0, "LDA": 49.4}, {"member": "Nd", "note": "In r²SCAN+rVV10, r²SCAN and PBEsol the tetragonal cell has distorted with the cell's own period, and only 61 to 72% of the Hf and Zr that could have eight bonds keep them. That can halve its permittivity. The other methods are in a less distorted form.", "r²SCAN+rVV10": 70.7, "r²SCAN": 66.1, "PBEsol": 72.2, "LDA": 41.5}, {"member": "Er", "note": "In r²SCAN the tetragonal cell has distorted with the cell's own period, and only 76% of the Hf and Zr that could have eight bonds keep them. That can halve its permittivity. The other methods are in a less distorted form.", "r²SCAN+rVV10": 43.3, "r²SCAN": 50.9, "PBEsol": 44.7, "LDA": 42.5}, {"member": "Lu", "note": "In r²SCAN the tetragonal cell has distorted with the cell's own period, and only 76% of the Hf and Zr that could have eight bonds keep them. That can halve its permittivity. The other methods are in a less distorted form.", "r²SCAN+rVV10": 44.7, "r²SCAN": 51.8, "PBEsol": 45.8, "LDA": 42.7}], "agreement": {"margin": 0.6, "all methods": {"on_each_member's_sign": {"agree": 10, "disagree": 0}, "on_each_pair's_order": {"agree": 14, "disagree": 24, "too_close_to_tell": 7}}, "r²SCAN against r²SCAN+rVV10": {"on_each_member's_sign": {"agree": 10, "disagree": 0}, "on_each_pair's_order": {"agree": 25, "disagree": 16, "too_close_to_tell": 4}, "mean_difference": -14.4, "mean_absolute_difference_as_percent_of_the_mean_size": 31.8, "mean_absolute_difference_in_changes_between_members_as_percent_of_their_mean_size": 99.3}, "PBEsol against r²SCAN+rVV10": {"on_each_member's_sign": {"agree": 10, "disagree": 0}, "on_each_pair's_order": {"agree": 41, "disagree": 2, "too_close_to_tell": 2}, "mean_difference": 8.27, "mean_absolute_difference_as_percent_of_the_mean_size": 13.2, "mean_absolute_difference_in_changes_between_members_as_percent_of_their_mean_size": 42.0}, "LDA against r²SCAN+rVV10": {"on_each_member's_sign": {"agree": 10, "disagree": 0}, "on_each_pair's_order": {"agree": 28, "disagree": 10, "too_close_to_tell": 7}, "mean_difference": -15.0, "mean_absolute_difference_as_percent_of_the_mean_size": 23.2, "mean_absolute_difference_in_changes_between_members_as_percent_of_their_mean_size": 60.9}}}]}